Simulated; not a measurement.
{"formula": "Cs4GaCl5", "space_group": "I4", "property": "spin–orbit splittings at the band edges", "method": {"name": "r²SCAN with spin–orbit coupling", "program": "dft", "known_error": "In our tests on 11 semiconductors with no atom heavier than tellurium, r²SCAN's split-off energies were typically 5% under the measured ones (in Carrier and Wei, arXiv:cond-mat/0403409), while its gaps are usually too narrow, and its spin splittings have had only one test against measurement (Sakano et al., arXiv:1205.3005)."}, "notes": ["The bands, and so the gap, were made self-consistent with spin–orbit coupling, with no atom moved.", "Coordinates of k are in the reciprocal axes of the conventional cell.", "The remaining notes are on the crystal's structure and ground state.", "The gap of a halide in r²SCAN+rVV10 is typically 25 to 35% too narrow, by our tests."], "structure": {"cell": {"a": 10.51, "c": 6.867}, "sites": [["Cs", "8c", 0.0932, 0.2917, 0], ["Ga", "2a", 0, 0, 0.5329], ["Cl", "2a", 0, 0, 0.1756], ["Cl", "8c", 0.0904, 0.2827, 0.5018]], "relaxed_in": "r²SCAN+rVV10", "starting_structure": "a calculated one from the Alexandria database"}, "values": {"r²SCAN_gap_without_the_coupling_eV": 4.31, "r²SCAN_gap_with_the_coupling_eV": 4.3, "valence_top_at": "zone-boundary point k = (0.5, 0.5, 0.5)", "conduction_bottom_at": "near k = (0, 0, 0.5)", "valence_spin_splitting_meV": 0, "conduction_spin_splitting_meV": 10}, "ground_state": {"method": "r²SCAN+rVV10", "program": "dft", "energy_above_hull_meV_per_atom": 106, "magnetic_order": "none"}, "notes_on_the_results": {"notes": ["Without the coupling, neither edge is a threefold level that lies clear of the other bands, so no split-off energy is given.", "Spins at the valence edge: the band's two branches lie within 1 meV of each other. The edge is a valley away from the k-points at which time reversal makes them meet, so it has no linear coefficient.", "Spins at the conduction edge: the band's two branches lie 9.7 meV apart. The edge is a valley away from the k-points at which time reversal makes them meet, so it has no linear coefficient."]}, "run_times": {"this_property": ["r²SCAN single point, 2 runs (10 atoms): 10 s (32 k-points) and 16 s (96 k-points) on 4 vCPUs (Intel Xeon).", "r²SCAN single point with band energies, 3 runs (10 atoms, 32 k-points): from 14 s (bands at 15 k-points) to 39 s (bands at 37 k-points) on 4 vCPUs (Intel Xeon), summing to 74 s.", "r²SCAN+SOC single point with band energies (10 atoms, 32 k-points, with a search for the band edges over many further k-points): 58 s on 16 vCPUs (Intel Xeon).", "Together these used 22 vCPU-minutes."]}}